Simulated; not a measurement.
{"formula": "VRh2Pd", "space_group": "P4/mmm", "property": "magnetic ordering temperature, exchange couplings and magnons", "method": {"name": "r²SCAN linear response, with a classical Monte Carlo", "program": "The DFT code and UppASD 6.0.2"}, "notes": ["The spins are turned slightly, with all the electrons free to relax, and the energy is mapped on E = −Σ J e·e over pairs of unit vectors, so a positive J favours parallel spins.", "The Curie–Weiss temperature is much rougher than an ordering temperature, and can have the wrong sign where couplings compete.", "A coupling's neighbours are the number of such pairs that an atom of its first site has, on average.", "The remaining notes are on the crystal's structure and ground state.", "r²SCAN can give a metal moments that are too large, or that the real one lacks, and can choose the wrong order."], "caution": "Some of these results are doubtful; see the notes after them.", "structure": {"cell": {"a": 3.849, "c": 3.716}, "sites": [["V", "1a", 0, 0, 0], ["Rh", "2e", 0, 0.5, 0.5], ["Pd", "1c", 0.5, 0.5, 0]], "relaxed_in": "r²SCAN", "starting_structure": "a calculated one from the Alexandria database"}, "values": {"neel_temperature_K": 210, "mean_field_temperature_K": 245, "curie_weiss_temperature_K": 198, "model_keeps_the_order": true, "magnon_bandwidth_meV": 244, "mean_spins_by_hirshfeld_partitioning_μB": {"V": 0.87}, "chief_couplings": [{"pair": "V–V", "distance_Å": 3.72, "neighbours": 2, "spins": "opposed", "J_meV": -1.82}, {"pair": "V–V", "distance_Å": 3.85, "neighbours": 4, "spins": "opposed", "J_meV": -1.59}, {"pair": "V–V", "distance_Å": 5.35, "neighbours": 8, "spins": "parallel", "J_meV": 6.36}, {"pair": "V–V", "distance_Å": 5.44, "neighbours": 4, "spins": "parallel", "J_meV": 0.24}, {"pair": "V–V", "distance_Å": 8.37, "neighbours": 8, "spins": "opposed", "J_meV": 0.43}, {"pair": "V–V", "distance_Å": 10.7, "neighbours": 8, "spins": "parallel", "J_meV": 0.66}, {"pair": "V–V", "distance_Å": 10.89, "neighbours": 4, "spins": "parallel", "J_meV": 0.45}]}, "ground_state": {"method": "r²SCAN", "program": "dft", "energy_above_hull_meV_per_atom": 76, "magnetic_order": "antiferromagnetic"}, "notes_on_the_results": {"notes": ["In this calculation it is a metal. The spins of V are given the atoms' own moments, by Hirshfeld's partitioning, since the DFT code's figure for the moment that turns with each is much smaller, or of the other sign. The magnons depend on that choice, and are rough.", "All of one atom's couplings add up to: V +63.4 meV. In such a sum each counts as positive where it favours this order. The model fades them out between 12 and 24 Å, and each sum is of the faded ones, though the chief couplings are given whole. In the model, parallel spins lie 6.2 meV per spin above this order, with the structure held.", "In the model this order is stable against every small turn, so no spiral, canting or other order lies lower.", "Moments this small change their size as they turn, which the model leaves out, so the temperatures may be wrong by a factor of two or more.", "The magnons are from linear spin-wave theory without anisotropy, and long waves travel at 27 km/s in the fastest direction. The long waves' speed in the slowest direction couldn't be settled. But the long waves depend too much on distant couplings for that to be given as a value. The higher magnons would be broadened by the electrons' spin flips. The model holds these small moments at a fixed size, so its magnons may be far off.", "The response is on a k-mesh of 729 points, with a smearing of 0.1 eV.", "A metal's distant couplings converge slowly. In our test on 142 metals of up to 16 atoms, by the force theorem, a k-mesh 1.5 times as fine, with the couplings faded out by 36 Å, changed the mean-field temperature by a median 1%. It changed those stiffnesses and magnon speeds that we would give as values by a median 3%, and one in ten by over 14%, and it reversed the order's stability against small turns in 9 of the metals."]}, "run_times": {"this_property": ["r²SCAN single point (8 atoms, 5×5×5 k-mesh, spin-polarised, light settings): 6 s on 4 vCPUs (AMD EPYC).", "r²SCAN single point with exchange couplings (8 atoms, 9×9×9 k-mesh, spin-polarised): 12 min on 8 vCPUs (Intel Xeon).", "UppASD, classical Heisenberg Monte Carlo temperature scan with the model's ground state and spin waves (2 spins and 1,044 couplings per cell, supercells of some thousands of spins): 7.8 min on 2 vCPUs (AMD EPYC).", "Together these used 1.9 vCPU-hours."]}}